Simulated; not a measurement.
{"formula": "Ta8O13(SO4)8", "space_group": "R-3", "property": "electric field gradients and quadrupole couplings", "method": {"name": "r²SCAN", "program": "dft", "known_error": "In our tests on 74 crystals, none a known magnet or with a U, 83 quadrupole couplings lay typically 10% from the measured ones, but small ones can be far off, and in four salts with nearly degenerate d orbitals Fe's Mössbauer splittings were mostly 1.6 to 3 times too large."}, "notes": ["The gradients are for atoms at rest. Vzz is the tensor's principal value of largest size. A coupling is the size of eQVzz/h, for the isotope's tabulated quadrupole moment Q (Stone, IAEA, INDC(NDS)-0833, 2021). A site's number counts its element's sites in the structure's order.", "Spin–orbit coupling is left out, which can move the gradients at and beside Ta. In our tests it moved some heavy elements' by next to nothing, and Bi's in Bi₂Se₃ by over half.", "The remaining notes are on the crystal's structure and ground state.", "Where the moments lie on non-metals, the gap in r²SCAN can be far narrower than a hybrid functional's.", "With spin–orbit coupling a gap in r²SCAN is usually too narrow, so it needn't be nearer the real one than the gap without.", "r²SCAN can choose the wrong magnetic order, or give one to a crystal that really has none."], "caution": "The crystal's structure or ground state is in some doubt; see the notes after the results.", "structure": {"cell": {"a": 10.373, "c": 26.486}, "sites": [["Ta", "6c", 0, 0, 0.3759], ["Ta", "18f", 0.0062, 0.4536, 0.8747], ["S", "6c", 0, 0, 0.1458], ["S", "18f", 0.0653, 0.4988, 0.3829], ["O", "3a", 0, 0, 0], ["O", "6c", 0, 0, 0.0926], ["O", "18f", -0.0035, 0.1322, 0.1674], ["O", "18f", 0.028, 0.8368, 0.2514], ["O", "18f", 0.0253, 0.5965, 0.4134], ["O", "18f", 0.0315, 0.759, 0.9657], ["O", "18f", 0.0505, 0.2933, 0.5008], ["O", "18f", 0.0697, 0.8908, 0.4137], ["O", "18f", 0.0733, 0.8975, 0.6731]], "relaxed_in": "r²SCAN", "starting_structure": "a guess, made by putting other elements into another crystal's structure, and relaxing or resizing it with learned potentials"}, "values": {"sites": {"Ta1": {"Vzz_1e21_V_per_m2": 1.35, "asymmetry": 0.65, "isotope": "181Ta", "quadrupole_coupling_size_MHz": 103, "highest_NQR_line_MHz": 21.2}, "Ta2": {"Vzz_1e21_V_per_m2": -3.91, "asymmetry": 0.49, "isotope": "181Ta", "quadrupole_coupling_size_MHz": 300, "highest_NQR_line_MHz": 62.6}, "S1": {"Vzz_1e21_V_per_m2": -6.03, "asymmetry": 0.01, "isotope": "33S", "quadrupole_coupling_size_MHz": 10.1, "highest_NQR_line_MHz": 5.06}, "S2": {"Vzz_1e21_V_per_m2": -5.64, "asymmetry": 0.04, "isotope": "33S", "quadrupole_coupling_size_MHz": 9.47, "highest_NQR_line_MHz": 4.74}, "O1": {"Vzz_1e21_V_per_m2": -33.2, "asymmetry": 0.03, "Vzz_axis": "at right angles to c", "isotope": "17O", "quadrupole_coupling_size_MHz": 20.6, "highest_NQR_line_MHz": 6.17}, "O2": {"Vzz_1e21_V_per_m2": 11.4, "asymmetry": 0.01, "Vzz_axis": "along c (towards a neighbouring S)", "isotope": "17O", "quadrupole_coupling_size_MHz": 7.05, "highest_NQR_line_MHz": 2.11}, "O3": {"Vzz_1e21_V_per_m2": 14.6, "asymmetry": 0.14, "Vzz_axis": "towards a neighbouring S", "isotope": "17O", "quadrupole_coupling_size_MHz": 9.04, "highest_NQR_line_MHz": 2.7}, "O4": {"Vzz_1e21_V_per_m2": 14.7, "asymmetry": 0.03, "Vzz_axis": "towards a neighbouring S", "isotope": "17O", "quadrupole_coupling_size_MHz": 9.13, "highest_NQR_line_MHz": 2.74}, "O5": {"Vzz_1e21_V_per_m2": 14.5, "asymmetry": 0.06, "Vzz_axis": "towards a neighbouring S", "isotope": "17O", "quadrupole_coupling_size_MHz": 8.99, "highest_NQR_line_MHz": 2.7}, "O6": {"Vzz_1e21_V_per_m2": 11.7, "asymmetry": 0.02, "Vzz_axis": "towards a neighbouring S", "isotope": "17O", "quadrupole_coupling_size_MHz": 7.23, "highest_NQR_line_MHz": 2.17}, "O7": {"Vzz_1e21_V_per_m2": 2.35, "asymmetry": 0.07, "Vzz_axis": "towards a neighbouring Ta", "isotope": "17O", "quadrupole_coupling_size_MHz": 1.45, "highest_NQR_line_MHz": 0.436}, "O8": {"Vzz_1e21_V_per_m2": 2.42, "asymmetry": 0.1, "Vzz_axis": "towards a neighbouring Ta", "isotope": "17O", "quadrupole_coupling_size_MHz": 1.5, "highest_NQR_line_MHz": 0.448}, "O9": {"Vzz_1e21_V_per_m2": 14.9, "asymmetry": 0.1, "Vzz_axis": "towards a neighbouring S", "isotope": "17O", "quadrupole_coupling_size_MHz": 9.22, "highest_NQR_line_MHz": 2.76}}}, "ground_state": {"method": "r²SCAN", "program": "dft", "energy_above_hull_meV_per_atom": 0, "magnetic_order": "ferromagnetic", "kind_of_order_is_decided_in_this_method": false}, "notes_on_the_results": {"notes": ["By Löwdin's projections, O1's p orbital along the axis of Vzz holds 1.99 electrons, and the two across it 1.02 each on average; O4's p orbital along the axis of Vzz holds 1.45 electrons, and the two across it 1.79 each on average; O9's p orbital along the axis of Vzz holds 1.45 electrons, and the two across it 1.78 each on average. These counts move charge from anions to cations, so they compare only between sites with like neighbours, and to about 0.03 electron. In our tests such counts followed large changes of a gradient, but not always those of about 10%.", "The gradients are those of the magnetic state, whose order, uneven filling of the orbitals or slight distortion can give a site a gradient or an asymmetry that the structure's symmetry forbids. Where it makes a site's atoms differ, the largest is given. Vzz runs from −3.91 to −2.65 at Ta2. An NQR line leaves out the hyperfine field of that order, which would split it.", "The remaining notes are on the crystal's structure and ground state.", "The magnetic order is undecided, since the lowest states are too close to rank with confidence.", "A distortion to a lower symmetry strains the crystal by up to 0.4% and shifts atoms by up to 0.09 Å, which is averaged out in the structure that is given.", "The ground state's band edges weren't searched for again with spin–orbit coupling, so its gap with that may be too wide."]}, "run_times": {"this_property": ["r²SCAN single point with electric field gradients (122 atoms, 24 k-points, spin-polarised): 15 min on 16 vCPUs (AMD EPYC).", "r²SCAN single point (122 atoms, 24 k-points, spin-polarised): 17 min on 16 vCPUs (AMD EPYC).", "Together these used 8.6 vCPU-hours."]}}